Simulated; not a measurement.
{"formula": "Sr2CuZn2P3", "space_group": "P6_3/mmc", "property": "Seebeck coefficient against doping and temperature", "of": {"carriers": "electrons"}, "method": {"name": "Boltzmann equation at a constant relaxation time, on r²SCAN's bands with spin–orbit coupling", "program": "The DFT code and BoltzTraP2 26.3.1", "known_error": "In our tests on 18 doped crystals with gaps under 1 eV in r²SCAN, it missed 76 measured coefficients by 24 μV/K in the median, and nine in ten by under 100. Our checks add no k-points between the lines that a note describes, so a value can occasionally be off by several times what they show, above all where many bands cross near an edge, as in a supercell."}, "notes": ["The undoped values hang on the gap, and the coefficient above all on the assumption that electrons and holes have the same relaxation time. At 300 K they hold only for a perfect crystal, since a real one's defects can outnumber so few carriers.", "Each mass is that of one parabolic band with as many electrons and the same conductivity or Seebeck coefficient. Those are of the electrons alone, and count the undoped crystal's own among them.", "The values without an axis are for grains of all orientations side by side.", "While one sign of carrier conducts, the coefficient depends on how the relaxation time changes with energy, and not on its length. The second set of values has scattering in proportion to the density of states, which in doped crystals missed measurements by more, nearly always falling short, and sometimes had the wrong sign.", "Doping only moves the Fermi level in the static crystal's bands, which is crude at 10²¹ per cm³. Phonon drag and polarons are left out, and whether the crystal can be so doped or so heated isn't calculated."], "caution": "Some of these results are doubtful; see the notes after them.", "structure": {"cell": {"a": 4.092, "c": 22.682}, "sites": [["Sr", "4e", 0, 0, 0.1564], ["Cu", "2c", "1/3", "2/3", 0.25], ["Zn", "4f", "1/3", "2/3", 0.5405], ["P", "2d", "1/3", "2/3", 0.75], ["P", "4f", "1/3", "2/3", 0.0701]], "relaxed_in": "r²SCAN", "starting_structure": "a calculated one, made by putting other elements into a structure from the Materials Project or the Crystallography Open Database and relaxing it with the learned potential PET-OMat"}, "values": {"net_doping_per_cm3": [1e+18, 1e+19, 1e+20, 1e+21], "seebeck_coefficient_microvolt_per_K": {"300 K": [-518, -324, -151, -67], "600 K": [-45, -368, -259, -116], "900 K": [11, -84, -296, -153]}, "seebeck_coefficient_with_scattering_by_density_of_states_microvolt_per_K": {"300 K": [-459, -267, -92, -30], "600 K": [160, -215, -169, -55], "900 K": [193, 143, -160, -86]}, "seebeck_coefficient_by_axis_microvolt_per_K": {"a": {"300 K": [-526, -333, -165, -77], "600 K": [66, -353, -284, -130], "900 K": [73, -22, -307, -167]}, "c": {"300 K": [-509, -313, -134, null], "600 K": [-468, -397, -215, null], "900 K": [null, null, null, null]}}, "conductivity_over_relaxation_time_1e18_per_ohm_m_s": {"300 K": [0.051, 0.5, 4.8, 43], "600 K": [0.27, 0.52, 4.5, 41], "900 K": [1.6, 1.6, 4.4, 38]}, "conductivity_over_relaxation_time_by_axis_1e18_per_ohm_m_s": {"a": {"300 K": [0.04, 0.4, 4.0, 49], "600 K": [0.32, 0.51, 4.3, 47], "900 K": [2.1, 2.0, 4.8, 45]}, "c": {"300 K": [0.071, 0.7, 6.4, null], "600 K": [0.17, 0.56, 4.9, null], "900 K": [null, null, null, null]}}, "undoped_seebeck_coefficient_microvolt_per_K": {"300 K": 87, "600 K": 42, "900 K": 22}, "undoped_seebeck_coefficient_with_scattering_by_density_of_states_microvolt_per_K": {"300 K": 329, "600 K": 215, "900 K": 198}, "undoped_seebeck_coefficient_by_axis_microvolt_per_K": {"a": {"300 K": 307, "600 K": 147, "900 K": 83}, "c": {"300 K": -694, "600 K": -468, "900 K": null}}, "undoped_conductivity_over_relaxation_time_1e18_per_ohm_m_s": {"300 K": 0.003, "600 K": 0.27, "900 K": 1.6}, "undoped_conductivity_over_relaxation_time_by_axis_1e18_per_ohm_m_s": {"a": {"300 K": 0.0035, "600 K": 0.34, "900 K": 2.1}, "c": {"300 K": 0.002, "600 K": 0.14, "900 K": null}}, "undoped_carriers_of_each_sign_per_cm3": {"300 K": 2.5e+16, "600 K": 2.5e+18, "900 K": 1.5e+19}, "fermi_level_above_the_conduction_band_bottom_eV": {"300 K": [-0.09, -0.03, 0.05, 0.21], "600 K": [-0.19, -0.12, 0.01, 0.2], "900 K": [-0.21, -0.19, -0.06, 0.17]}, "conductivity_mass_in_electron_masses": {"300 K": [0.56, 0.56, 0.59, 0.65], "600 K": [0.61, 0.61, 0.62, 0.69], "900 K": [0.67, 0.67, 0.67, 0.74]}, "seebeck_mass_in_electron_masses": {"300 K": [1.2, 1.2, 1.3, 2.3], "600 K": [1.6, 1.6, 1.7, 2.2], "900 K": [1.9, 1.9, 1.9, 2.1]}, "highest_power_factor_over_relaxation_time_1e10_W_per_m_K2_s": {"300 K": 20, "600 K": 55, "900 K": 89}, "doping_at_that_power_factor_per_cm3": {"300 K": 8e+20, "600 K": 9e+20, "900 K": 1e+21}, "seebeck_coefficient_at_that_power_factor_microvolt_per_K": {"300 K": -75, "600 K": -122, "900 K": -153}, "with_a_coefficient_of_at_least_100_microvolt_per_K": {"highest_power_factor_over_relaxation_time_1e10_W_per_m_K2_s": {"300 K": 16}, "doping_at_that_power_factor_per_cm3": {"300 K": 3e+20}, "seebeck_coefficient_at_that_power_factor_microvolt_per_K": {"300 K": -100}}, "gap_of_these_bands_eV": 0.35}, "ground_state": {"method": "r²SCAN", "program": "dft", "energy_above_hull_meV_per_atom": 0, "magnetic_order": "none"}, "notes_on_the_results": {"notes": ["The undoped crystal's own electrons and holes change the coefficient by 10 μV/K or more up to 10¹⁹ per cm³ at 600 K and up to 10²⁰ at 900 K, and the second set's often at heavier doping and lower temperature too. Those values, of which some even have their sign reversed, hang on the gap, and on giving electrons and holes the same relaxation time. r²SCAN usually makes a gap too narrow. HSE06 gives these bands a gap of 0.81 eV.", "The bands have a gap of 0.35 eV, against a gap of 0.36 eV without spin–orbit coupling.", "The sums count the calculated bands' states within 1.2 eV of the band edges, with BoltzTraP2's limit on the Fermi function's argument (fd._FD_XMAX) set to 60. For the second set, our script finds the mean squared velocity at each energy in bins of 0.005 meV, on up to eight randomly shifted k-meshes.", "BoltzTraP2 interpolated the bands from 240 k-points that symmetry leaves distinct, and misses further points near the edges by about 1 meV. The crystal's lattice planes lie up to 22.7 Å apart, so each k-point near a band edge was put on a line of 16 across the zone, at right angles to those planes. As a check, the sums were repeated with lines of half as many, and with a Fourier series that is smoother from one line to the next, each time with other random shifts. That changes the given tables of Seebeck coefficients and conductivities by 5% or less, with a coefficient's size taken as at least 86 μV/K and at most 500. Any that it changes by over 5%, or doesn't give, is null, as is an axis's coefficient wherever its conductivity is. So is any mass or power factor that rests on one, or itself changes by over 10%, or whose best doping isn't settled.", "The highest power factor is sought among the dopings of 10¹⁷ to 10²¹ per cm³ that give the coefficient the carriers' own sign, and leave the Fermi level within 0.5 eV of the gap. At 900 K it is still rising at one of those limits. At 300 K its coefficient is under 100 μV/K in size, so the carriers' own conduction of heat would leave a poor thermoelectric.", "The remaining notes are on the crystal's structure and ground state.", "In r²SCAN, a gap as narrow as this crystal's is often half the real one, or less."]}, "run_times": {"this_property": ["r²SCAN+SOC single point with band energies, 3 runs (16 atoms, 98 k-points): from 21 s (bands at 24 k-points) to 46 s (bands at 56 k-points) on 16 vCPUs (AMD EPYC), summing to 91 s.", "r²SCAN+SOC single point with band energies (16 atoms, 98 k-points, bands at 163 k-points): 3.5 min on 16 vCPUs (Intel Xeon).", "BoltzTraP2, band interpolation and Boltzmann transport, 3 runs (16 atoms, 13 bands): from 10 s (136 irreducible k-points) to 30 s (240 irreducible k-points) on 4 vCPUs (AMD EPYC), summing to 69 s.", "Together these used 85 vCPU-minutes."]}}